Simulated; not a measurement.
{"material": "Mo₂N on AlN(0001)", "family": "contacts to nitride semiconductors", "design": {"semiconductor": "AlN", "face": "(0001)", "contact": "Mo2N"}, "name": "Mo₂N on AlN(0001)", "semiconductor": "AlN", "semiconductor_face": "(0001)", "contact": "Mo2N", "contact_structure": "relaxed from COD 1541975", "contact_space_group": "I4_1/amd", "spin": "none, so any magnetic order is left out", "terminating_element": null, "segregated_element": null, "method": "Periodic cells of alternating semiconductor and contact, each with two interfaces and its own orientation of the contact, which takes the strain. The learned potential PET-MAD chose each cell's endings and arrangement. Our DFT code then relaxed all but the semiconductor's middle in r²SCAN (PAW, 480 eV). A barrier joins r²SCAN's Fermi level to the bulk's HSE06 band edges through the electrostatic potential in that middle, with spin–orbit coupling in the valence edge. It is the named face's, and the interface energy is the mean of that face's and the opposite one's. The interface energy is against the bulk semiconductor and the strained contact, whose strain energy is the learned potential's, at the chemical potentials given, which are in the middle of any range that is left free, and against the pure element for any added atoms. That with no reservoir has each cell at the potentials that favour it least, of those that the two crystals allow. A relaxation has settled once its forces are under 0.12 eV/Å and the next step promises under 0.03 eV, or once they are under 0.35 eV/Å and two steps have gained under 0.03 eV.", "check_against_measurements": {"summary": "This method failed its comparison with measurements on such contacts. Against published electron barriers of 13 contacts on GaN and AlN, it was 1.16 eV off (root mean square), though studies of n-type and p-type layers differ by more than that among themselves. Within one study, the difference between two contacts was 1.00 eV off, which is worse than the 0.42 eV of predicting none. AlGaN₂, BN, most compounds and interface energies are unchecked. That comparison came before the search was made to favour stoichiometric faces, and a rerun of most of its cases was still worse than predicting none. The calculated gaps of GaN and AlN are 3.15 and 5.61 eV, against a measured 3.43 (Liu et al., MRS Proceedings) and 6.02 (Physical Review B 82, 075208, 2010). So these values are this method's, and aren't known to be a real contact's.", "properties": {}}, "notes": ["with one cell, the barrier is that of the arrangement found, and another search could give a different one", "on this polar face the barrier is rough, as the potential's slope in the semiconductor's middle is followed in a straight line to the face", "every interface is clean and at 0 K; the search lets the outer 3 to 4 Å of each crystal mix, which for a reactive metal can take up most or all of the contact, as that may be only 11 Å thick", "the search is short and can miss the lowest arrangement, and the barriers have no image lowering or band bending", "the k-mesh is shifted to leave out the zone's centre, so states at a band's very edge aren't sampled; a negative barrier means that the Fermi level lies in the band, and its size is rough", "VASP supplied the band edges' small steps from the k-mesh to the true extrema, and the spin–orbit shift", "the search could add or remove outer atoms, so the element that meets the contact needn't be the one that usually ends this face"], "caution": "Some of these results are doubtful; see the notes after them.", "electron_barrier_eV": 2.95, "hole_barrier_eV": 2.65, "hse06_band_gap_eV": 5.61, "interface_energy_J_per_m2": 1.9, "interface_energy_with_no_reservoir_J_per_m2": 2.46, "values_are": "means over the cells", "cells_without_a_result": 0, "barrier_standard_error_eV": 0.27, "barrier_standard_error_is": "from the 0.27 eV by which such a contact's cells usually scatter", "chemical_potentials_against_the_elements_eV": {"Al": -2.78, "N": -0.48, "Mo": -0.24}, "cells": [{"contact_face": "(101)", "contact_strains_percent": [5.2, -6.7], "area_angstrom2": 75.2, "formula": "Al72Mo62N114", "electron_barrier_eV": 2.95, "hole_barrier_eV": 2.65, "interface_energy_J_per_m2": 1.9, "rough_electron_barrier_at_the_opposite_face_eV": 2.94, "k_mesh": [4, 4, 1], "largest_force_eV_per_angstrom": 0.123, "relaxation_settled": true, "thickest_mixed_layer_angstrom": 0.0, "contact_atoms": 94, "contact_atoms_over_3.6_angstrom_from_the_semiconductors": 60, "structure_from_the_learned_potential": {"lattice_angstrom": [[-1.553, 8.069, 0.0], [-9.318, 0.0, 0.0], [3.417, 0.777, 36.73]], "species": ["Mo", "Mo", "Mo", "Mo", "Mo", "Mo", "N", "N", "N", "Mo", "N", "Mo", "N", "N", "N", "N", "Mo", "Mo", "Mo", "Mo", "Mo", "Mo", "N", "N", "N", "N", "N", "N", "N", "N", "N", "N", "Al", "Al", "Al", "Al", "Al", "Al", "Al", "Al", "Al", "N", "N", "N", "N", "N", "N", "N", "N", "N", "Al", "Al", "Al", "Al", "Al", "Al", "Al", "Al", "Al", "N", "N", "N", "N", "N", "N", "N", "N", "N", "Al", "Al", "Al", "Al", "Al", "Al", "Al", "Al", "Al", "N", "N", "N", "N", "N", "N", "N", "N", "N", "Al", "Al", "Al", "Al", "Al", "Al", "Al", "Al", "Al", "N", "N", "N", "N", "N", "N", "N", "N", "N", "Al", "Al", "Al", "Al", "Al", "Al", "Al", "Al", "Al", "N", "N", "N", "N", "N", "N", "N", "N", "N", "Al", "Al", "Al", "Al", "Al", "Al", "Al", "Al", "Al", "N", "N", "N", "N", "N", "N", "N", "N", "N", "Al", "Al", "Al", "Al", "Al", "Al", "Al", "Al", "Al", "N", "N", "N", "N", "N", "N", "N", "N", "N", "Al", "Al", "Al", "Al", "Al", "Al", "Al", "Al", "Al", "N", "N", "N", "N", "N", "N", "N", "N", "N", "Mo", "Mo", "Mo", "Mo", "Mo", "Mo", "Mo", "Mo", "N", "N", "N", "N", "N", "N", "N", "Mo", "Mo", "N", "Mo", "Mo", "Mo", "Mo", "Mo", "Mo", "Mo", "Mo", "Mo", "Mo", "Mo", "Mo", "Mo", "Mo", "N", "N", "N", "N", "N", "N", "N", "N", "Mo", "Mo", "Mo", "Mo", "Mo", "Mo", "Mo", "Mo", "Mo", "Mo", "Mo", "Mo", "Mo", "Mo", "Mo", "Mo", "N", "N", "N", "N", "N", "N", "N", "N", "Mo", "Mo", "Mo", "Mo", "Mo", "Mo", "Mo", "Mo"], "cartesian_positions_angstrom": [[-2.687, 5.285, -14.528], [-8.738, 1.184, -14.551], [-7.313, 5.219, -14.529], [-4.137, 1.227, -14.49], [-1.757, 0.036, -13.636], [-9.505, 3.993, -13.643], [-0.985, 2.046, -13.623], [-5.8, 2.053, -13.575], [-8.933, 6.154, -13.499], [-7.92, 8.066, -13.545], [-4.378, 6.17, -13.45], [-5.006, 3.934, -13.475], [-3.239, 1.063, -12.64], [-8.003, 0.892, -12.637], [-1.67, 4.963, -12.629], [-6.548, 4.791, -12.63], [-2.523, 2.947, -12.582], [-7.425, 2.875, -12.547], [-10.472, 7.208, -12.487], [-5.433, 7.396, -12.089], [-3.413, 5.323, -11.924], [-7.726, 6.027, -11.778], [-4.242, 3.436, -11.552], [-1.62, 2.695, -10.446], [-7.743, 2.695, -10.426], [-1.551, 7.977, -10.374], [-7.721, 7.935, -10.31], [-4.652, 2.775, -10.291], [-9.211, 5.413, -10.214], [-4.745, 8.011, -10.178], [-6.273, 5.46, -10.116], [-3.119, 5.394, -9.961], [-9.349, 1.764, -9.92], [-6.233, 1.711, -9.841], [-3.085, 1.779, -9.718], [-1.476, 4.459, -9.717], [-3.106, 7.224, -9.634], [-9.332, 7.181, -9.619], [-7.757, 4.407, -9.585], [-4.744, 4.535, -9.542], [-6.253, 7.176, -9.434], [-9.317, 1.787, -7.923], [-6.199, 1.776, -7.9], [-3.112, 1.798, -7.818], [-1.519, 4.471, -7.803], [-3.108, 7.21, -7.747], [-9.322, 7.187, -7.745], [-7.76, 4.451, -7.726], [-4.688, 4.479, -7.696], [-6.219, 7.181, -7.613], [-1.535, 2.682, -7.223], [-7.771, 2.647, -7.218], [-3.087, 5.383, -7.204], [-9.323, 0.03, -7.183], [-4.666, 2.672, -7.18], [-9.317, 5.376, -7.167], [-6.232, 0.023, -7.138], [-3.094, 0.025, -7.129], [-6.229, 5.365, -7.095], [-7.777, 8.084, -5.259], [-7.767, 2.67, -5.309], [-9.317, 5.38, -5.275], [-4.652, 8.079, -5.251], [-4.663, 2.675, -5.287], [-6.218, 5.372, -5.229], [0.0, 0.012, -5.285], [-1.546, 2.684, -5.309], [-3.098, 5.378, -5.292], [-9.324, 7.174, -4.676], [-9.32, 1.793, -4.678], [-1.552, 4.479, -4.687], [-6.215, 7.179, -4.673], [-6.216, 1.797, -4.666], [-7.773, 4.469, -4.676], [-3.1, 7.17, -4.68], [-3.1, 1.798, -4.674], [-4.651, 4.478, -4.681], [-9.318, 7.173, -2.781], [-9.318, 1.793, -2.781], [-1.553, 4.483, -2.781], [-6.212, 7.173, -2.781], [-6.212, 1.793, -2.781], [-7.765, 4.483, -2.781], [-3.106, 7.173, -2.781], [-3.106, 1.793, -2.781], [-4.659, 4.483, -2.781], [-7.765, 8.069, -2.193], [-7.765, 2.69, -2.193], [-9.318, 5.38, -2.193], [-4.659, 8.069, -2.193], [-4.659, 2.69, -2.193], [-6.212, 5.38, -2.193], [0.0, 0.0, -2.193], [-1.553, 2.69, -2.193], [-3.106, 5.38, -2.193], [-7.765, 8.069, -0.294], [-7.765, 2.69, -0.294], [-9.318, 5.38, -0.294], [-4.659, 8.069, -0.294], [-4.659, 2.69, -0.294], [-6.212, 5.38, -0.294], [0.0, 0.0, -0.294], [-1.553, 2.69, -0.294], [-3.106, 5.38, -0.294], [-9.318, 7.173, 0.294], [-9.318, 1.793, 0.294], [-1.553, 4.483, 0.294], [-6.212, 7.173, 0.294], [-6.212, 1.793, 0.294], [-7.765, 4.483, 0.294], [-3.106, 7.173, 0.294], [-3.106, 1.793, 0.294], [-4.659, 4.483, 0.294], [-9.318, 7.173, 2.193], [-9.318, 1.793, 2.193], [-1.553, 4.483, 2.193], [-6.212, 7.173, 2.193], [-6.212, 1.793, 2.193], [-7.765, 4.483, 2.193], [-3.106, 7.173, 2.193], [-3.106, 1.793, 2.193], [-4.659, 4.483, 2.193], [-7.765, 8.069, 2.781], [-7.765, 2.69, 2.781], [-9.318, 5.38, 2.781], [-4.659, 8.069, 2.781], [-4.659, 2.69, 2.781], [-6.212, 5.38, 2.781], [0.0, 0.0, 2.781], [-1.553, 2.69, 2.781], [-3.106, 5.38, 2.781], [-7.763, 8.077, 4.693], [-7.767, 2.682, 4.686], [-9.313, 5.381, 4.693], [-4.658, 8.075, 4.692], [-4.661, 2.685, 4.694], [-6.219, 5.386, 4.683], [0.001, 0.004, 4.693], [-1.551, 2.671, 4.68], [-3.106, 5.389, 4.681], [-9.316, 7.183, 5.261], [-9.313, 1.792, 5.293], [-1.557, 4.463, 5.227], [-6.209, 7.181, 5.267], [-6.22, 1.798, 5.284], [-7.76, 4.467, 5.261], [-3.106, 7.185, 5.272], [-3.104, 1.795, 5.285], [-4.664, 4.488, 5.235], [-1.558, 4.443, 7.108], [-4.664, 4.505, 7.128], [-7.76, 4.457, 7.171], [-9.308, 7.181, 7.181], [-6.204, 7.188, 7.184], [-3.107, 7.185, 7.194], [-6.222, 1.804, 7.214], [-3.112, 1.81, 7.215], [-9.306, 1.786, 7.22], [-9.342, 5.352, 7.62], [-3.098, 5.369, 7.658], [-6.202, 5.385, 7.708], [-4.672, 2.742, 7.726], [-6.199, 0.008, 7.757], [-10.862, 8.06, 7.79], [-3.11, 0.006, 7.791], [-1.538, 2.686, 7.804], [-7.774, 2.685, 7.853], [-2.921, 5.141, 9.497], [-9.477, 5.304, 9.501], [-6.342, 5.32, 9.592], [-4.779, 2.958, 9.665], [-7.63, 8.034, 9.722], [-1.556, 7.972, 9.719], [-3.154, 0.199, 9.731], [-1.445, 2.603, 9.753], [-7.767, 2.652, 9.815], [-8.026, 6.216, 10.367], [-4.798, 1.269, 10.534], [-2.96, 3.62, 10.584], [-1.624, 0.595, 10.658], [-1.607, 6.171, 10.706], [-6.484, 3.856, 10.759], [-9.315, 3.692, 10.901], [-7.689, 0.724, 11.018], [-9.219, 1.717, 11.918], [-7.712, 4.996, 11.928], [-2.851, 5.075, 11.972], [-3.61, 2.05, 12.074], [-3.59, 8.009, 12.572], [-5.336, 4.091, 12.657], [-6.789, 0.116, 12.742], [-9.107, 6.149, 12.816], [-1.545, 2.29, 12.823], [-9.876, 4.071, 12.924], [-5.694, 1.969, 12.849], [-4.428, 6.063, 12.829], [-8.373, 1.06, 13.734], [-3.563, 0.803, 13.759], [-2.135, 5.091, 13.83], [-6.812, 4.925, 13.806], [-2.684, 7.634, 14.453], [-8.948, 3.562, 14.665], [-7.359, 7.574, 14.469], [-4.337, 3.618, 14.527], [-9.701, 6.458, 15.568], [-6.647, 2.376, 15.535], [-5.035, 6.397, 15.401], [-2.003, 2.378, 15.539], [-5.852, 4.407, 15.664], [-2.719, 0.324, 15.614], [-1.237, 4.415, 15.661], [-7.368, 0.365, 15.611], [-6.56, 7.384, 16.506], [-3.494, 3.376, 16.561], [-1.937, 7.419, 16.572], [-8.097, 3.357, 16.652], [-7.383, 5.405, 16.65], [-4.236, 1.352, 16.631], [-2.71, 5.425, 16.659], [-8.912, 1.348, 16.622], [-5.052, 4.27, 17.608], [-1.954, 0.215, 17.611], [-9.707, 4.258, 17.594], [-6.588, 0.182, 17.584], [-10.262, 6.791, 18.37], [-7.141, 2.692, 18.368], [-5.609, 6.788, 18.341], [-2.516, 2.743, 18.367], [-7.967, 5.615, 19.338], [-4.819, 1.565, 19.338], [-3.296, 5.632, 19.343], [-9.507, 1.576, 19.352], [-4.114, 3.615, 19.376], [-2.544, 7.645, 19.41], [-8.746, 3.604, 19.378], [-7.193, 7.639, 19.422], [-4.826, 6.634, 20.323], [-1.685, 2.572, 20.331], [-9.493, 6.617, 20.351], [-6.336, 2.567, 20.327], [-5.579, 4.616, 20.439], [-2.483, 0.562, 20.494], [-0.912, 4.598, 20.43], [-7.175, 0.554, 20.443], [-3.269, 3.43, 21.34], [-1.736, 7.482, 21.45], [-7.92, 3.435, 21.376], [-6.39, 7.484, 21.414]]}, "structure_relaxed_in_r2scan": {"lattice_angstrom": [[-1.553, 8.069, 0.0], [-9.318, 0.0, 0.0], [3.392, 0.75, 36.692]], "species": ["Mo", "Mo", "Mo", "Mo", "Mo", "Mo", "N", "N", "N", "Mo", "N", "Mo", "N", "N", "N", "N", "Mo", "Mo", "Mo", "Mo", "Mo", "Mo", "N", "N", "N", "N", "N", "N", "N", "N", "N", "N", "Al", "Al", "Al", "Al", "Al", "Al", "Al", "Al", "Al", "N", "N", "N", "N", "N", "N", "N", "N", "N", "Al", "Al", "Al", "Al", "Al", "Al", "Al", "Al", "Al", "N", "N", "N", "N", "N", "N", "N", "N", "N", "Al", "Al", "Al", "Al", "Al", "Al", "Al", "Al", "Al", "N", "N", "N", "N", "N", "N", "N", "N", "N", "Al", "Al", "Al", "Al", "Al", "Al", "Al", "Al", "Al", "N", "N", "N", "N", "N", "N", "N", "N", "N", "Al", "Al", "Al", "Al", "Al", "Al", "Al", "Al", "Al", "N", "N", "N", "N", "N", "N", "N", "N", "N", "Al", "Al", "Al", "Al", "Al", "Al", "Al", "Al", "Al", "N", "N", "N", "N", "N", "N", "N", "N", "N", "Al", "Al", "Al", "Al", "Al", "Al", "Al", "Al", "Al", "N", "N", "N", "N", "N", "N", "N", "N", "N", "Al", "Al", "Al", "Al", "Al", "Al", "Al", "Al", "Al", "N", "N", "N", "N", "N", "N", "N", "N", "N", "Mo", "Mo", "Mo", "Mo", "Mo", "Mo", "Mo", "Mo", "N", "N", "N", "N", "N", "N", "N", "Mo", "Mo", "N", "Mo", "Mo", "Mo", "Mo", "Mo", "Mo", "Mo", "Mo", "Mo", "Mo", "Mo", "Mo", "Mo", "Mo", "N", "N", "N", "N", "N", "N", "N", "N", "Mo", "Mo", "Mo", "Mo", "Mo", "Mo", "Mo", "Mo", "Mo", "Mo", "Mo", "Mo", "Mo", "Mo", "Mo", "Mo", "N", "N", "N", "N", "N", "N", "N", "N", "Mo", "Mo", "Mo", "Mo", "Mo", "Mo", "Mo", "Mo"], "cartesian_positions_angstrom": [[-2.702, 5.315, -14.537], [-8.734, 1.166, -14.574], [-7.32, 5.248, -14.539], [-4.14, 1.266, -14.482], [-1.705, 0.031, -13.623], [-9.543, 3.948, -13.626], [-0.988, 2.022, -13.636], [-5.879, 2.025, -13.595], [-8.948, 6.169, -13.499], [-7.886, 8.014, -13.56], [-4.434, 6.149, -13.537], [-5.034, 3.894, -13.496], [-3.22, 1.038, -12.667], [-7.983, 0.852, -12.689], [-1.702, 4.956, -12.609], [-6.583, 4.778, -12.674], [-2.564, 2.94, -12.6], [-7.459, 2.856, -12.51], [-10.489, 7.158, -12.475], [-5.376, 7.392, -12.029], [-3.516, 5.344, -11.969], [-7.689, 6.066, -11.788], [-4.267, 3.423, -11.554], [-1.615, 2.686, -10.404], [-7.752, 2.691, -10.402], [-1.548, 7.974, -10.35], [-7.737, 7.955, -10.238], [-4.649, 2.78, -10.265], [-9.205, 5.412, -10.204], [-4.753, 8.018, -10.14], [-6.249, 5.468, -10.122], [-3.122, 5.389, -9.978], [-9.352, 1.751, -9.907], [-6.23, 1.718, -9.817], [-3.086, 1.786, -9.704], [-1.482, 4.466, -9.741], [-3.104, 7.212, -9.645], [-9.335, 7.178, -9.615], [-7.75, 4.42, -9.601], [-4.727, 4.537, -9.542], [-6.264, 7.179, -9.423], [-9.317, 1.787, -7.894], [-6.199, 1.787, -7.864], [-3.113, 1.798, -7.792], [-1.522, 4.474, -7.798], [-3.108, 7.204, -7.735], [-9.324, 7.184, -7.724], [-7.752, 4.455, -7.723], [-4.685, 4.483, -7.682], [-6.222, 7.178, -7.595], [-1.535, 2.687, -7.226], [-7.772, 2.653, -7.214], [-3.084, 5.383, -7.207], [-9.324, 0.026, -7.183], [-4.665, 2.678, -7.173], [-9.316, 5.373, -7.176], [-6.236, 0.024, -7.139], [-3.092, 0.02, -7.132], [-6.226, 5.365, -7.093], [-7.776, 8.085, -5.252], [-7.766, 2.674, -5.299], [-9.316, 5.38, -5.272], [-4.652, 8.078, -5.245], [-4.663, 2.677, -5.274], [-6.218, 5.373, -5.221], [-0.001, 0.011, -5.277], [-1.546, 2.686, -5.302], [-3.097, 5.378, -5.286], [-9.324, 7.175, -4.682], [-9.32, 1.793, -4.683], [-1.551, 4.48, -4.692], [-6.215, 7.18, -4.679], [-6.217, 1.797, -4.67], [-7.773, 4.471, -4.679], [-3.1, 7.171, -4.685], [-3.099, 1.798, -4.679], [-4.65, 4.48, -4.685], [-9.318, 7.173, -2.781], [-9.318, 1.793, -2.781], [-1.553, 4.483, -2.781], [-6.212, 7.173, -2.781], [-6.212, 1.793, -2.781], [-7.765, 4.483, -2.781], [-3.106, 7.173, -2.781], [-3.106, 1.793, -2.781], [-4.659, 4.483, -2.781], [-7.765, 8.069, -2.193], [-7.765, 2.69, -2.193], [-9.318, 5.38, -2.193], [-4.659, 8.069, -2.193], [-4.659, 2.69, -2.193], [-6.212, 5.38, -2.193], [0.0, 0.0, -2.193], [-1.553, 2.69, -2.193], [-3.106, 5.38, -2.193], [-7.765, 8.069, -0.294], [-7.765, 2.69, -0.294], [-9.318, 5.38, -0.294], [-4.659, 8.069, -0.294], [-4.659, 2.69, -0.294], [-6.212, 5.38, -0.294], [0.0, 0.0, -0.294], [-1.553, 2.69, -0.294], [-3.106, 5.38, -0.294], [-9.318, 7.173, 0.294], [-9.318, 1.793, 0.294], [-1.553, 4.483, 0.294], [-6.212, 7.173, 0.294], [-6.212, 1.793, 0.294], [-7.765, 4.483, 0.294], [-3.106, 7.173, 0.294], [-3.106, 1.793, 0.294], [-4.659, 4.483, 0.294], [-9.318, 7.173, 2.193], [-9.318, 1.793, 2.193], [-1.553, 4.483, 2.193], [-6.212, 7.173, 2.193], [-6.212, 1.793, 2.193], [-7.765, 4.483, 2.193], [-3.106, 7.173, 2.193], [-3.106, 1.793, 2.193], [-4.659, 4.483, 2.193], [-7.765, 8.069, 2.781], [-7.765, 2.69, 2.781], [-9.318, 5.38, 2.781], [-4.659, 8.069, 2.781], [-4.659, 2.69, 2.781], [-6.212, 5.38, 2.781], [0.0, 0.0, 2.781], [-1.553, 2.69, 2.781], [-3.106, 5.38, 2.781], [-7.762, 8.076, 4.688], [-7.767, 2.682, 4.679], [-9.314, 5.381, 4.681], [-4.658, 8.075, 4.683], [-4.66, 2.687, 4.687], [-6.219, 5.384, 4.675], [0.002, 0.003, 4.684], [-1.55, 2.671, 4.673], [-3.106, 5.388, 4.674], [-9.317, 7.18, 5.269], [-9.313, 1.792, 5.301], [-1.556, 4.464, 5.231], [-6.207, 7.177, 5.272], [-6.22, 1.798, 5.29], [-7.762, 4.468, 5.269], [-3.105, 7.185, 5.277], [-3.104, 1.794, 5.291], [-4.664, 4.488, 5.244], [-1.56, 4.444, 7.098], [-4.669, 4.503, 7.126], [-7.764, 4.459, 7.164], [-9.308, 7.174, 7.174], [-6.199, 7.177, 7.174], [-3.106, 7.186, 7.182], [-6.22, 1.802, 7.207], [-3.113, 1.804, 7.205], [-9.304, 1.784, 7.214], [-9.345, 5.348, 7.643], [-3.098, 5.37, 7.672], [-6.209, 5.38, 7.734], [-4.667, 2.738, 7.734], [-6.194, -0.0, 7.754], [-10.86, 8.058, 7.806], [-3.108, 0.003, 7.795], [-1.539, 2.685, 7.806], [-7.772, 2.687, 7.86], [-2.911, 5.167, 9.485], [-9.483, 5.29, 9.51], [-6.379, 5.28, 9.593], [-4.75, 2.944, 9.645], [-7.635, 8.036, 9.668], [-1.55, 7.986, 9.695], [-3.122, 0.195, 9.71], [-1.47, 2.609, 9.72], [-7.768, 2.675, 9.801], [-8.071, 6.228, 10.366], [-4.798, 1.242, 10.509], [-2.942, 3.66, 10.582], [-1.62, 0.554, 10.683], [-1.622, 6.192, 10.752], [-6.465, 3.786, 10.749], [-9.391, 3.671, 10.908], [-7.695, 0.658, 11.009], [-9.161, 1.74, 11.941], [-7.703, 4.932, 11.848], [-2.862, 5.105, 11.97], [-3.564, 2.021, 11.996], [-3.615, 8.036, 12.621], [-5.286, 4.082, 12.666], [-6.8, 0.156, 12.755], [-9.076, 6.084, 12.782], [-1.565, 2.284, 12.793], [-9.872, 4.068, 12.925], [-5.624, 1.946, 12.788], [-4.423, 6.045, 12.77], [-8.422, 1.0, 13.722], [-3.595, 0.791, 13.746], [-2.145, 5.069, 13.81], [-6.811, 4.909, 13.772], [-2.705, 7.621, 14.479], [-8.992, 3.558, 14.669], [-7.42, 7.589, 14.461], [-4.369, 3.668, 14.578], [-9.714, 6.441, 15.558], [-6.661, 2.376, 15.502], [-5.048, 6.395, 15.401], [-1.997, 2.353, 15.499], [-5.933, 4.457, 15.629], [-2.75, 0.336, 15.588], [-1.26, 4.422, 15.634], [-7.405, 0.387, 15.582], [-6.604, 7.317, 16.474], [-3.525, 3.294, 16.525], [-1.973, 7.362, 16.572], [-8.153, 3.308, 16.62], [-7.483, 5.412, 16.629], [-4.331, 1.332, 16.6], [-2.781, 5.424, 16.596], [-8.977, 1.333, 16.612], [-5.067, 4.201, 17.546], [-2.01, 0.179, 17.571], [-9.766, 4.183, 17.566], [-6.612, 0.129, 17.554], [-10.284, 6.761, 18.354], [-7.153, 2.692, 18.331], [-5.639, 6.764, 18.317], [-2.56, 2.737, 18.345], [-8.011, 5.589, 19.333], [-4.857, 1.527, 19.318], [-3.32, 5.608, 19.314], [-9.536, 1.557, 19.339], [-4.142, 3.642, 19.34], [-2.555, 7.665, 19.359], [-8.744, 3.607, 19.344], [-7.201, 7.642, 19.377], [-4.884, 6.584, 20.28], [-1.759, 2.527, 20.295], [-9.565, 6.587, 20.339], [-6.401, 2.525, 20.292], [-5.648, 4.604, 20.396], [-2.531, 0.545, 20.434], [-0.966, 4.568, 20.363], [-7.2, 0.544, 20.382], [-3.314, 3.429, 21.288], [-1.814, 7.508, 21.396], [-7.975, 3.398, 21.35], [-6.433, 7.442, 21.377]]}}], "notes_on_the_results": {"notes": ["the search could add or remove atoms at the chemical potentials given, as if from a reservoir, and the interface energy includes what that gained; had the two crystals been their only source, with pure elements left over, the same cells would give 2.46 J/m², or less if those elements reacted in turn", "the learned potential has this contact's own cell up to 4% from r²SCAN's, so its choice of cells, and the strain energy that the interface energy rests on, are less sure"]}, "run_times": ["structure search with the learned potential PET-MAD (248 atoms): 1,529 s on 16 vCPUs (AMD EPYC).", "r²SCAN relaxation in our DFT code (248 atoms): 920 s on 16 vCPUs (Intel Xeon).", "r²SCAN single point in our DFT code (248 atoms): 3,424 s on 16 vCPUs (Intel Xeon)."]}